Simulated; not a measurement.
{"formula": "MgGa2Te4", "space_group": "I-42m", "property": "infrared spectrum", "method": {"name": "r²SCAN+rVV10, from the harmonic vibrations at Γ and the Born charges, with the response to a field in r²SCAN", "program": "dft", "known_error": "In our tests of r²SCAN on 200 measured infrared and Raman lines of 41 crystals, half of the frequencies were within 1.6% and nine in ten within 7%, soft ones worst, but no intensity was compared with a measurement."}, "notes": ["By symmetry, the optical modes are 2A1 + 2B1, seen in Raman spectra alone; 3B2 + 5E, seen in both Raman and infrared spectra; and A2, seen in neither.", "Only a few kinds of bond are examined in naming a mode's motion, so it may also stretch others.", "The lines are at their harmonic, transverse frequencies. Stability away from Γ wasn't calculated. Intensities are areas, averaged over directions and for a mole of the formula as it's written. A relative one has the largest as 100, and is null where symmetry forbids the line. Brackets give the direction of the field that is absorbed. Only the main shares of the kinetic energy are given.", "The values leave out spin–orbit coupling.", "The remaining notes are on the crystal's structure and ground state.", "Without spin–orbit coupling, a narrow gap in r²SCAN+rVV10 of a compound of Sb, Te, Hg or Tl can be too wide as well as too narrow.", "With spin–orbit coupling a gap in r²SCAN+rVV10 is usually too narrow, so it needn't be nearer the real one than the gap without."], "caution": "The crystal's structure or ground state is in some doubt; see the notes after the results.", "values": {"infrared_active_lines": 8, "strongest_line_cm-1": 180, "its_intensity_km_per_mol": 556, "total_intensity_km_per_mol": 1357, "highest_polar_longitudinal_frequency_cm-1": 273, "lines": [{"frequency_cm-1": 58, "symmetry": "E (⊥ c)", "relative_intensity": 0, "raman_active": true, "kinetic_energy": "Te 78%, Ga 16%"}, {"frequency_cm-1": 69, "symmetry": "B1", "relative_intensity": null, "raman_active": true, "kinetic_energy": "Te 59%, Ga 41%"}, {"frequency_cm-1": 81, "symmetry": "E (⊥ c)", "relative_intensity": 0, "raman_active": true, "kinetic_energy": "Te 77%, Ga 20%"}, {"frequency_cm-1": 97, "symmetry": "B2 (∥ c)", "relative_intensity": 2, "raman_active": true, "kinetic_energy": "Te 90%"}, {"frequency_cm-1": 106, "symmetry": "A1", "relative_intensity": null, "raman_active": true, "kinetic_energy": "Te 100%"}, {"frequency_cm-1": 130, "symmetry": "A2", "relative_intensity": null, "raman_active": false, "kinetic_energy": "Te 100%"}, {"frequency_cm-1": 140, "symmetry": "A1", "relative_intensity": null, "raman_active": true, "kinetic_energy": "Te 100%"}, {"frequency_cm-1": 180, "symmetry": "E (⊥ c)", "relative_intensity": 100, "raman_active": true, "kinetic_energy": "Ga 63%, Te 37%", "motion": "stretches Ga–Te"}, {"frequency_cm-1": 190, "symmetry": "B1", "relative_intensity": null, "raman_active": true, "kinetic_energy": "Ga 59%, Te 41%", "motion": "stretches Ga–Te"}, {"frequency_cm-1": 191, "symmetry": "E (⊥ c)", "relative_intensity": 10, "raman_active": true, "kinetic_energy": "Ga 80%, Te 20%", "motion": "stretches Ga–Te"}, {"frequency_cm-1": 222, "symmetry": "B2 (∥ c)", "relative_intensity": 68, "raman_active": true, "kinetic_energy": "Ga 56%, Te 26%, Mg 18%", "motion": "stretches Ga–Te"}, {"frequency_cm-1": 251, "symmetry": "B2 (∥ c)", "relative_intensity": 12, "raman_active": true, "kinetic_energy": "Mg 68%, Ga 23%", "motion": "stretches Mg–Te"}, {"frequency_cm-1": 264, "symmetry": "E (⊥ c)", "relative_intensity": 51, "raman_active": true, "kinetic_energy": "Mg 88%", "motion": "stretches Mg–Te"}]}, "structure": {"cell": {"a": 5.957, "c": 12.484}, "sites": [["Mg", "2a", 0, 0, 0], ["Ga", "4d", 0, 0.5, 0.25], ["Te", "8i", 0.2255, 0.2255, 0.3773]], "relaxed_in": "r²SCAN+rVV10", "starting_structure": "a calculated one from the Alexandria database"}, "ground_state": {"method": "r²SCAN+rVV10", "program": "dft", "energy_above_hull_meV_per_atom": 19, "magnetic_order": "none"}, "notes_on_the_results": {"notes": ["The Born charges, as means over directions and each element's atoms, are 1.95 for Mg, 2.53 for Ga and −1.75 for Te. A line's dipole needn't follow from the mean Born charges, since their principal values run from 1.65 to 2.55 for Mg and from −2.58 to −0.83 for Te.", "The remaining notes are on the crystal's structure and ground state.", "The crystal lies 19 meV per atom above another structure of this formula, one built by analogy with a form of ZnGa₂Te₄, in space group I-4."]}, "run_times": {"this_property": ["r²SCAN+rVV10 finite-difference Γ-point phonons with their ground state (7 atoms, 147 k-points): 91 s on 16 vCPUs (Intel Xeon).", "r²SCAN DFPT permittivity and Born charges with their ground state (7 atoms, 147 k-points, 8×8×8 k-mesh for the density and further k-points of its own for the field's response): 1.8 min on 16 vCPUs (Intel Xeon).", "Together these used 53 vCPU-minutes."]}}